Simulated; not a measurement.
{"formula": "BeAl2S4", "space_group": "I-4", "property": "spin–orbit splittings at the band edges", "method": {"name": "r²SCAN with spin–orbit coupling", "program": "dft", "known_error": "In our tests on 11 semiconductors with no atom heavier than tellurium, r²SCAN's split-off energies were typically 5% under the measured ones (in Carrier and Wei, arXiv:cond-mat/0403409), while its gaps are usually too narrow, and its spin splittings have had only one test against measurement (Sakano et al., arXiv:1205.3005)."}, "notes": ["The bands, and so the gap, were made self-consistent with spin–orbit coupling, with no atom moved.", "Coordinates of k are in the reciprocal axes of the conventional cell.", "The remaining notes are on the crystal's structure and ground state.", "The gap in r²SCAN is typically 20 to 30% too narrow, by our tests."], "structure": {"cell": {"a": 5.099, "c": 10.307}, "sites": [["Be", "2a", 0, 0, 0], ["Al", "2b", 0, 0, 0.5], ["Al", "2c", 0, 0.5, 0.25], ["S", "8g", 0.2347, 0.2435, 0.8772]], "relaxed_in": "r²SCAN", "starting_structure": "a calculated one from the Open Quantum Materials Database"}, "values": {"r²SCAN_gap_without_the_coupling_eV": 3.37, "r²SCAN_gap_with_the_coupling_eV": 3.37, "valence_top_at": "near k = (0.39, 0.39, 0)", "conduction_bottom_at": "Γ", "valence_spin_splitting_meV": 2, "valence_spin_splitting_coefficient_α_eV_Å": "under 0.05", "conduction_spin_splitting_meV": 0, "conduction_spin_splitting_coefficient_α_eV_Å": "under 0.05"}, "ground_state": {"method": "r²SCAN", "program": "dft", "energy_above_hull_meV_per_atom": 8, "magnetic_order": "none"}, "notes_on_the_results": {"notes": ["Without the coupling, neither edge is a threefold level that lies clear of the other bands, so no split-off energy is given.", "Spins at the valence edge: the band's two branches lie 1.9 meV apart. The edge lies 0.194 Å⁻¹ from the zone-boundary point k = (0.5, 0.5, 0), where time reversal makes them meet, and 1.8 meV higher than the band there. Near that point they have no splitting that is linear in k, or one with a coefficient under 0.05 eV Å. The fit gives about 0.012, which is too small to be resolved here.", "Spins at the conduction edge: the band's two branches lie within 1 meV of each other. Near Γ they have no splitting that is linear in k, or one with a coefficient under 0.05 eV Å.", "The remaining notes are on the crystal's structure and ground state.", "The crystal lies 8 meV per atom above another structure of this formula, one from OQMD in space group I-42m."]}, "run_times": {"this_property": ["r²SCAN+SOC single point with band energies (7 atoms, 75 k-points, with a search for the band edges over many further k-points): 10 s on 16 vCPUs (Intel Xeon)."]}}